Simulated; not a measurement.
{"step": "SiH3SiH2* → SiH3* + SiH2*", "face": "NiSi₂(111)", "about": "Part of a network of reactions for the thermal atomic layer deposition of NiSi2 on itself. The slab was cut from the crystal at rev-vdW-DF2's lattice (a = 5.437 Å), and is 10.9 Å thick, with its lowest 50% of atoms held and Si outermost. In rev-vdW-DF2 it had the lowest surface energy of 18 endings of 9 low-index faces that aren't polar, each in its smallest cell, at chemical potentials midway between those of the film's equilibria with its two neighbouring solids. In rev-vdW-DF2's tests of this slab with Cl, CO and an adatom, a finer k-mesh than the energies' moved an energy of adsorption by up to 0.02 eV (2.5%), a wider cell (where the site was the same) by 0.009 eV (1.1%), and more held layers by 0.01 eV (1.2%), where the percentages are of those energies' mean size.", "method": "Plane-wave PAW DFT in our DFT code. rev-vdW-DF2 made the structures and vibrations, from starts that learned potentials proposed, and r²SCAN+rVV10, optB88-vdW and RPBE are single points on those structures. optB88-vdW is close kin to rev-vdW-DF2, so their agreement shows little, and RPBE has no dispersion, so it binds large fragments too weakly. A star marks what is adsorbed. Each fragment is alone in its cell on a clean face, where a film that grows is crowded and rough. Energies are electronic, with no zero-point energy unless they say so. The slab is Ni36Si72, with its lowest 54 atoms held, in a cell of 1.15 nm² by 27.5 Å, with a dipole correction. Its k-mesh is 2×2 shifted for structures and 3×3 shifted for energies, which are extrapolated from a Gaussian smearing of 0.2 eV. Each energy had a search for lower electronic states. rev-vdW-DF2's also tested for a magnet, and the other methods have spin only where it found one. Wavenumbers are with the slab held still, so by the reduced mass the stretch of a bond to one of its atoms is too low, by up to about half where that atom is much the lighter. Reactants and products are each at their lowest found, and apart, from runs that aren't among those timed here. Atoms count as bonded within 1.22 times the sum of their covalent radii plus 0.1 Å, and hollows of different stacking aren't told apart.", "search": "The learned potential PET-MAD began 18 scans and 40 guesses with the bonds half made, and refined the lowest, which it also tried at 24 other places. Another learned potential climbed from 32 copies of the lowest tops. DFT tried 1 of the lowest paths, and a lower one may exist. Moves between sites and conformers are taken to be faster than the step. One calculator jumped between all these structures, which is the likely cause of any warning on its trajectory's energy.", "known_errors": ["Against 15 barriers of small molecules on Ru, Rh, Ir and NiAl, derived from measurements (three are those of functionals that match molecular beams, one of them RPBE), the mean absolute error was 0.41 eV (46% of the mean size) in rev-vdW-DF2, 0.50 (55%) in r²SCAN+rVV10, 0.35 (39%) in optB88-vdW and 0.16 (18%) in RPBE. On average rev-vdW-DF2 put the 7 from the gas 0.56 eV (77%) too low, the 5 splittings on the surface 0.29 eV (31%) too low and the 3 recombinations 0.28 eV (22%) too high. In rev-vdW-DF2, 29 differences between them of over 0.2 eV (0.87 on average) were 58% off, and 86% had the right sign. So rev-vdW-DF2 missed our pass mark (0.2 eV and 25%, with differences under 50% off and 85% right in sign). RPBE met it. Trends between faces are barely tested. No measured case had a halogen, a precursor or a large ligand, or was on Mo or a silicide.", "A random 162 steps were searched again on PET-MAD alone, about three times as hard and from another seed. In rev-vdW-DF2 its top was over 0.1 eV lower (about 14% of a typical barrier) in 24, and that much higher in 11. Only 10 of the lower ones were converged saddles that lead to the products, and those were at most 0.5 eV lower.", "As a test of the program alone, VASP made r²SCAN+rVV10 single points on the same structures for 1099 steps of smaller fragments without spin. Its barriers differed from our DFT code's by a mean 0.004 eV (0.6% of their mean size), and by at most 0.03."], "outcome": "The top is a saddle that was converged on DFT's forces, with a negative curvature along its mode. DFT relaxations from its two sides gave the structures before and after it. Those could stop at 0.05 eV/Å, so either may be a shelf and no true minimum.", "top_above_the_reactants_eV": {"rev-vdW-DF2": 0.66, "r²SCAN+rVV10": 0.72, "optB88-vdW": 0.77, "RPBE": 0.81, "range": "0.15 eV, 20% of their mean size (0.11 eV without RPBE)"}, "reaction_energy_eV": {"rev-vdW-DF2": -0.25, "r²SCAN+rVV10": -0.34, "optB88-vdW": -0.17, "RPBE": -0.1, "range": "0.24 eV, 112% of their mean size (0.17 eV without RPBE)", "signs": "agree"}, "rates": {"about": "By transition-state theory, at kT/h over the highest in free energy of the top and the two sides, with no tunnelling, diffusion or count of equivalent paths. Where two fragments meet, a constant is per site, and is to be multiplied by both coverages. The adsorbate's atoms vibrate harmonically on a rigid slab, with imaginary modes and those under 50 cm⁻¹ raised to that, which understates the entropy of what is loosely bound.", "°C": [200, 300, 400], "forward": {"rev-vdW-DF2_zero_point_change_to_the_top_eV": -0.03, "rev-vdW-DF2_prefactor_over_the_top_at_300_°C_per_s": "6.8e+11", "log10_rate_constant_per_s": {"rev-vdW-DF2": [5.1, 6.3, 7.1], "r²SCAN+rVV10": [4.4, 5.7, 6.7], "optB88-vdW": [3.9, 5.3, 6.3], "RPBE": [3.5, 4.9, 6.0], "range": [1.6, 1.4, 1.1], "range_without_RPBE": [1.2, 1.0, 0.8]}}, "backward": {"rev-vdW-DF2_zero_point_change_to_the_top_eV": -0.02, "rev-vdW-DF2_prefactor_over_the_top_at_300_°C_per_s": "2.2e+12", "log10_rate_constant_per_s": {"rev-vdW-DF2": [2.9, 4.5, 5.7], "r²SCAN+rVV10": [1.2, 3.2, 4.5], "optB88-vdW": [2.5, 4.2, 5.4], "RPBE": [2.7, 4.4, 5.6], "range": [1.7, 1.3, 1.2], "range_without_RPBE": [1.7, 1.3, 1.2]}}}, "in_rev-vdW-DF2": {"apart": {"SiH3SiH2*": "Si to 1 Si", "SiH2*": "Si to 1 Ni and 2 Si", "SiH3*": "Si to 1 Si"}, "along_the_path": {"before": {"eV_against_the_top_on_the_structures_mesh": -0.17, "parting_Si1–Si4_Å": 2.38, "bonded": "Si to 1 Ni and 2 Si"}, "top": {"eV_against_the_top_on_the_structures_mesh": 0.0, "parting_Si1–Si4_Å": 2.53, "bonded": "Si to 1 Ni and 2 Si; Si to 1 Si"}, "after": {"eV_against_the_top_on_the_structures_mesh": -0.91, "parting_Si1–Si4_Å": 3.77, "bonded": "Si to 1 Ni and 2 Si; Si to 1 Si"}}, "at_the_top": {"bonds_to_the_slab_Å": {"Si1–Ni(s)": [2.32], "Si1–Si(s)": [2.59, 2.65], "Si4–Si(s)": [2.79]}, "own_bonds_Å": {"Si1–H2": 1.51, "Si1–H3": 1.5, "Si1–Si4": 2.53, "Si4–H5": 1.5, "Si4–H6": 1.5, "Si4–H7": 1.49}, "bader_charge_e": 0.12, "bader_charges_e": {"Si1": 1.37, "H2": -0.61, "H3": -0.6, "Si4": 1.87, "H5": -0.64, "H6": -0.63, "H7": -0.64}, "work_function_eV": {"clean": 4.74, "with_it": 4.65}, "d_band_centre_of_the_bonded_atoms_when_clean_eV": -2.67, "largest_move_of_a_slab_atom_Å": 0.11, "wavenumbers_cm-1": "136i 65 89 120 195 252 262 360 421 445 555 646 800 816 873 913 2050 2086 2100 2125 2147", "structure_Å": "Si1 0.00 0.00 1.63; H2 -1.12 0.91 2.07; H3 1.14 0.04 2.60; Si4 -1.08 -2.01 2.72; H5 -2.53 -2.36 2.62; H6 -0.88 -1.42 4.09; H7 -0.23 -3.23 2.58; Ni(s) 0.48 -0.24 -0.62; Si(s) -1.44 -1.43 0.02; Si(s) 0.54 2.05 0.05"}}, "run_times": ["a search for a fragment's poses with the learned potential PET-MAD (115 atoms): 299 s on 16 vCPUs (AMD EPYC).", "a search for a step's saddles with the learned potential PET-MAD (115 atoms): 1,613 s on 16 vCPUs (AMD EPYC).", "rev-vdW-DF2 search for a saddle and its ends in our DFT code, with the learned potential PET-MAD choosing the steps (115 atoms): 938 s on 16 vCPUs (AMD EPYC).", "rev-vdW-DF2 relaxation of a slab in our DFT code (108 atoms): 33 s on 16 vCPUs (AMD EPYC).", "rev-vdW-DF2 single point on a slab in our DFT code, with a search for lower electronic states, 3 runs (108 to 115 atoms): 26 to 483 s each on 16 vCPUs (AMD EPYC).", "r²SCAN+rVV10 single point on a slab in our DFT code, with a search for lower electronic states, 2 runs (108 to 115 atoms): 128 to 273 s each on 16 vCPUs (AMD EPYC).", "optB88-vdW single point on a slab in our DFT code, with a search for lower electronic states, 2 runs (108 to 115 atoms): 47 to 77 s each on 16 vCPUs (AMD EPYC).", "RPBE single point on a slab in our DFT code, with a search for lower electronic states, 2 runs (108 to 115 atoms): 45 to 72 s each on 16 vCPUs (AMD EPYC).", "searches for saddles and their ends with a learned potential, and not DFT (115 atoms): 17 s on one shared H100.", "rev-vdW-DF2 force constants of an adsorbate by finite differences in our DFT code, 2 runs (115 atoms): 387 to 509 s each on 16 vCPUs (AMD EPYC)."]}